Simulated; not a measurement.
{"formula": "CrRh2Te4", "space_group": "C2/m", "property": "Bader charges", "method": {"name": "r²SCAN, with Bader's analysis of the density", "program": "our DFT code", "known_error": "In our tests on over 100 crystals, our DFT code's and VASP's mean charges of an element differed by 0.01 e in the median, and by about 0.3 e at most, in perchlorates, where our DFT code's match a calculation with all the electrons."}, "notes": ["Sites are numbered by element in the order of the structure's list, and are given only where an element's atoms differ by 0.05 e or more.", "A Bader charge is not an oxidation state: in a salt it's usually smaller, and in an alloy it also counts how the atoms share the space.", "Our own script averages the atoms' charges, and gives any maximum of the density on a bond between two like atoms of a non-metal or metalloid to those atoms.", "Electrons between the atoms, as in an electride, count as an atom's unless the density has a maximum there.", "The values leave out spin–orbit coupling.", "The remaining notes are on the crystal's structure and ground state.", "A non-collinear magnetic order, of which none was calculated, may be lower.", "r²SCAN can give a metal moments that are too large, or that the real one lacks, and can choose the wrong order."], "values": {"mean_charges_e": {"Cr": 0.93, "Rh": -0.18, "Te": -0.14}, "charges_of_unlike_sites_e": {"Te1": -0.01, "Te2": -0.28}, "mean_basin_volumes_Å3": {"Cr": 12.4, "Rh": 17.8, "Te": 28.8}}, "structure": {"cell": {"a": 13.429, "b": 4.037, "c": 7.032, "beta": 120.97}, "sites": [["Cr", "2a", 0, 0, 0], ["Rh", "4i", 0.2529, 0, 0.2632], ["Te", "4i", 0.1334, 0, 0.4688], ["Te", "4i", 0.3666, 0, 0.0344]], "relaxed_in": "r²SCAN", "starting_structure": "a calculated one from the Materials Project"}, "ground_state": {"method": "r²SCAN", "program": "our DFT code", "energy_above_hull_meV_per_atom": 12, "magnetic_order": "antiferromagnetic"}, "run_times": {"this_property": ["Our DFT code, r²SCAN single point with Bader charges (14 atoms, 288 k-points, spin-polarised): 63 s on 16 vCPUs (AMD EPYC)."]}}